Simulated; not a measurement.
{"material": "amorphous SiO₂/largely crystalline HfO₂ with an oxide layer of 75% Sn and 25% Nb", "family": "dipole layers between amorphous silica and largely crystalline hafnia", "design": {"dopant": "Sn", "codopant": "Nb", "share": 25}, "added_cations_1e14_per_cm2": {"Nb": 1.81, "Sn": 5.44}, "method": "Learned potentials made this structure. NEP89 quenched the two films, and PET-MAD relaxed them, and then, with every mass set to 25 u, melted the middle of the stack at 5000 K, held it at 3200 K for 4.5 ps, cooled it to 1400 K in 9 ps and then to 100 K, and relaxed it. r²SCAN at 500 eV (PAW, Γ point, dipole correction) then relaxed it for up to 12 steps, towards 0.12 eV/Å. Atoms tagged 0 stayed where the potentials put them, and those tagged 2 moved as one body. The undoped stacks' and crystalline oxides' values were calculated beforehand in the DFT code, with the same PAW files. A threshold shift is the vacuum step of a blank, which is the same stack with a layer of HfO₂, less this stack's.", "check_against_measurements": "This method missed its check: for six elements, differences between mean shifts were 0.32 V off, where 0.25 was allowed and predicting no change gives 0.44. That supports a large change's direction, and not its size. The other quantities are unchecked. No measured shift was compared for Nb. No measured shift was compared for Sn.", "limits": "There is no silicon channel, gate metal or fixed charge, and the layer was put at the interface by hand. The potentials have no explicit long-range electrostatics. PET-MAD's energies favour large dipoles more than r²SCAN's do, so it probably exaggerates differences between layers. The slab's free faces can set its gap. The melt's height is fixed by an assumed volume for each oxide, which the added thickness mostly repeats.", "note": "This is one small glass. Its step scatters from glass to glass by 0.6 to 1.2 V, depending on the layer, so only the mean of many is a prediction. A state's shares are as the DFT code divides it among the atoms, and another division would give other shares.", "zero_of_the_shifts": "The blank only adds HfO₂ to HfO₂, which should shift nothing, yet its vacuum step lies 0.26 ± 0.05 V from that of the stack with no layer, for an unknown cause. So the zero of these shifts is unsure by about that much, and those from the blank were mostly more negative than the measured ones. This layer's mean shift is negative from the blank and positive from the stack with no layer, so the calculation doesn't show which way it moves a threshold.", "threshold_shift_of_all_cells_V": {"mean": -0.129, "standard_error": 0.076, "cells": 112, "mean_from_the_stack_with_no_layer": 0.129}, "r2SCAN": {"vacuum_step_hafnia_less_silica_eV": -0.252, "slab_gap_eV": 2.446, "highest_filled_state_shares": {"O": 0.96, "Si": 0.0, "Hf": 0.04, "Nb": 0.0, "Sn": 0.0}, "lowest_empty_state_shares": {"O": 0.51, "Si": 0.02, "Hf": 0.04, "Nb": 0.2, "Sn": 0.23}, "threshold_shift_V": -0.716, "largest_force_left_eV_per_angstrom": 0.062, "dopants": {"Nb": {"effective_coordination_number": 4.69, "oxygen_bond_angstrom": 1.92, "share_of_its_oxygens_on_Si": 0.27, "share_of_its_oxygens_on_Hf": 0.82}, "Sn": {"effective_coordination_number": 4.62, "oxygen_bond_angstrom": 2.007, "share_of_its_oxygens_on_Si": 0.31, "share_of_its_oxygens_on_Hf": 0.65}}, "Si_O_Si_bridges": 42, "oxygens_on_one_Si": 12, "O_O_bonds": 0}, "structure_from_the_learned_potentials": {"cell_angstrom": [10.5, 10.5, 30.0], "elements": "O O O Si O O Si O O Si Si Si O O Si Si O Si O Si O Si Si Si O O Si O Si O O O Si Si O O Si O O Si O O Si O O O O O O O O O O Si O Si Si O O Si O O O O O O O O Si O O O O Hf Hf O O O O O O O O Hf Hf O O Hf O O O Hf O O O O Hf Hf O O O O Hf O Hf O O O Hf O Hf Hf O O O O O Hf Hf Hf O O O Hf Hf O O Hf O Hf O O O Hf O Hf O O O O Hf O Hf O O O O Nb O O Sn Sn Sn O O Sn O O Sn O O O O O Sn O Nb O O", "tags": "0110111100111100010000100000110111010111101111010000110011100111100010102121122122212112121111111122221112222122121112211221221112222211211222111111111111111111111111111", "positions_angstrom": [[9.99, 1.163, 5.631], [8.628, 2.313, 12.502], [4.308, 9.732, 13.403], [6.334, 0.602, 7.42], [10.016, 8.421, 9.643], [8.475, 7.17, 13.485], [9.751, 8.242, 13.602], [2.204, 1.482, 9.297], [8.33, 4.993, 8.123], [7.31, 4.896, 9.387], [0.601, 1.689, 9.433], [6.078, 0.321, 10.107], [8.744, 4.057, 19.687], [0.296, 2.823, 10.544], [10.016, 8.405, 8.011], [2.273, 7.023, 7.241], [2.165, 5.665, 6.343], [7.377, 6.06, 13.964], [5.89, 4.426, 8.707], [10.462, 2.546, 6.42], [2.137, 4.033, 8.412], [7.879, 7.685, 6.197], [3.221, 3.149, 12.789], [8.198, 4.75, 6.506], [9.816, 9.944, 7.51], [5.176, 10.099, 6.868], [4.969, 8.501, 7.09], [7.59, 0.715, 6.402], [8.421, 3.868, 12.078], [6.849, 6.293, 10.112], [8.616, 7.689, 7.635], [7.487, 4.687, 13.113], [0.683, 4.033, 11.534], [9.953, 9.51, 10.858], [2.608, 6.528, 8.766], [7.9, 3.949, 10.543], [9.007, 10.452, 6.185], [4.128, 4.388, 13.323], [3.962, 5.14, 10.306], [7.804, 0.954, 12.152], [3.097, 10.322, 11.248], [3.49, 7.952, 6.646], [4.408, 5.685, 14.27], [6.767, 1.453, 11.008], [0.17, 0.298, 10.162], [3.361, 1.958, 13.885], [8.546, 9.016, 5.434], [0.243, 7.654, 14.821], [6.987, 0.029, 8.786], [0.841, 7.789, 7.29], [8.214, 6.169, 5.664], [1.482, 3.083, 6.059], [4.006, 7.754, 11.543], [4.258, 9.319, 11.824], [6.249, 7.796, 6.352], [5.566, 3.624, 7.308], [2.53, 5.129, 9.567], [5.784, 6.466, 13.841], [3.584, 2.479, 11.361], [2.477, 4.132, 6.827], [10.492, 2.224, 8.002], [9.85, 4.613, 12.199], [5.7, 9.573, 11.082], [4.681, 0.906, 9.568], [3.178, 6.716, 14.34], [5.664, 2.043, 7.621], [4.088, 3.887, 6.68], [4.992, 8.235, 8.679], [3.341, 1.189, 10.386], [6.736, 4.058, 6.26], [1.356, 5.195, 10.652], [9.41, 3.754, 6.076], [3.69, 0.377, 22.552], [8.951, 2.088, 19.161], [2.278, 5.634, 23.037], [6.829, 5.336, 18.115], [5.736, 7.75, 18.886], [8.898, 2.136, 24.517], [8.9, 9.131, 24.518], [2.326, 5.508, 21.022], [1.162, 0.385, 22.752], [6.414, 3.886, 22.752], [0.841, 9.135, 24.564], [5.192, 7.23, 20.72], [10.194, 0.384, 24.144], [0.479, 2.428, 18.97], [4.788, 9.324, 20.623], [2.279, 9.134, 23.038], [7.321, 5.893, 20.834], [8.899, 5.636, 24.52], [7.407, 9.302, 20.819], [6.627, 3.94, 20.208], [6.644, 3.114, 15.912], [4.242, 8.037, 16.822], [5.063, 2.56, 20.34], [2.369, 10.267, 18.54], [1.445, 7.199, 20.347], [3.958, 9.144, 18.674], [8.942, 7.379, 22.56], [3.648, 9.132, 24.51], [8.942, 0.38, 22.561], [0.84, 2.135, 24.565], [0.58, 4.143, 17.934], [9.528, 5.617, 17.286], [2.512, 7.923, 15.744], [6.414, 0.387, 22.752], [3.689, 3.881, 22.554], [1.161, 3.884, 22.749], [4.942, 7.384, 24.139], [9.296, 3.113, 17.241], [7.53, 9.135, 23.045], [2.277, 2.135, 23.037], [4.945, 5.198, 20.368], [6.088, 2.134, 24.566], [4.226, 1.93, 16.405], [2.852, 3.98, 18.48], [7.512, 2.095, 20.877], [4.941, 0.383, 24.138], [10.194, 3.884, 24.143], [6.278, 7.117, 17.1], [2.32, 2.081, 20.895], [1.164, 7.384, 22.751], [6.415, 7.386, 22.754], [3.416, 3.782, 20.422], [4.942, 3.884, 24.138], [6.089, 5.634, 24.566], [8.594, 10.198, 11.453], [6.246, 1.372, 17.173], [1.399, 7.306, 17.207], [7.529, 2.135, 23.044], [3.647, 2.132, 24.508], [3.649, 5.636, 24.509], [0.842, 5.633, 24.564], [10.194, 7.383, 24.143], [1.562, 4.042, 16.192], [8.901, 6.081, 19.449], [3.691, 7.38, 22.553], [9.909, 0.39, 19.971], [7.273, 8.294, 15.878], [8.939, 3.883, 22.561], [7.529, 5.635, 23.046], [6.088, 9.136, 24.565], [6.094, 0.426, 20.407], [9.834, 9.388, 17.536], [10.462, 8.591, 12.158], [1.68, 3.598, 12.728], [8.119, 7.561, 18.211], [7.752, 4.172, 16.849], [5.54, 10.446, 15.716], [9.954, 7.775, 20.013], [4.958, 6.846, 10.067], [1.386, 0.528, 20.057], [3.429, 3.709, 16.588], [7.924, 0.837, 16.368], [2.559, 9.942, 15.488], [7.55, 10.035, 15.008], [4.606, 5.171, 15.855], [1.737, 9.182, 20.939], [9.926, 7.591, 16.772], [7.509, 5.717, 15.572], [6.925, 0.484, 13.41], [7.576, 0.465, 18.859], [0.441, 5.604, 19.37], [5.147, 0.307, 18.567], [8.795, 9.312, 19.288], [9.274, 9.65, 14.191], [3.952, 0.433, 14.843], [3.313, 7.436, 19.632], [6.947, 2.891, 18.385]]}, "structure_after_r2SCAN": {"cell_angstrom": [10.5, 10.5, 30.0], "elements": "O O O Si O O Si O O Si Si Si O O Si Si O Si O Si O Si Si Si O O Si O Si O O O Si Si O O Si O O Si O O Si O O O O O O O O O O Si O Si Si O O Si O O O O O O O O Si O O O O Hf Hf O O O O O O O O Hf Hf O O Hf O O O Hf O O O O Hf Hf O O O O Hf O Hf O O O Hf O Hf Hf O O O O O Hf Hf Hf O O O Hf Hf O O Hf O Hf O O O Hf O Hf O O O O Hf O Hf O O O O Nb O O Sn Sn Sn O O Sn O O Sn O O O O O Sn O Nb O O", "tags": "0110111100111100010000100000110111010111101111010000110011100111100010102121122122212112121111111122221112222122121112211221221112222211211222111111111111111111111111111", "positions_angstrom": [[9.99, 1.163, 5.631], [8.672, 2.222, 12.432], [4.307, 9.654, 13.377], [6.334, 0.602, 7.42], [10.033, 8.395, 9.63], [8.511, 7.02, 13.384], [9.772, 8.097, 13.548], [2.198, 1.411, 9.26], [8.33, 4.993, 8.123], [7.31, 4.896, 9.387], [0.603, 1.659, 9.425], [6.065, 0.281, 10.104], [8.92, 3.925, 19.544], [0.355, 2.799, 10.536], [10.016, 8.405, 8.011], [2.273, 7.023, 7.241], [2.165, 5.665, 6.343], [7.435, 5.924, 13.934], [5.89, 4.426, 8.707], [10.462, 2.546, 6.42], [2.137, 4.033, 8.412], [7.879, 7.685, 6.197], [3.214, 3.047, 12.798], [8.198, 4.75, 6.506], [9.816, 9.944, 7.51], [5.176, 10.099, 6.868], [4.969, 8.501, 7.09], [7.59, 0.715, 6.402], [8.443, 3.78, 12.037], [6.85, 6.287, 10.116], [8.616, 7.689, 7.635], [7.496, 4.544, 13.086], [0.709, 4.012, 11.53], [9.959, 9.467, 10.856], [2.608, 6.528, 8.766], [7.915, 3.916, 10.507], [9.007, 10.452, 6.185], [4.188, 4.234, 13.342], [3.962, 5.12, 10.292], [7.808, 0.881, 12.128], [3.087, 10.245, 11.206], [3.49, 7.952, 6.646], [4.487, 5.566, 14.232], [6.75, 1.404, 11.012], [0.146, 0.284, 10.17], [3.296, 1.836, 13.868], [8.546, 9.016, 5.434], [0.273, 7.485, 14.734], [6.987, 0.029, 8.786], [0.841, 7.789, 7.29], [8.214, 6.169, 5.664], [1.482, 3.083, 6.059], [4.012, 7.695, 11.529], [4.252, 9.262, 11.806], [6.249, 7.796, 6.352], [5.566, 3.624, 7.308], [2.525, 5.128, 9.567], [5.849, 6.338, 13.781], [3.552, 2.402, 11.348], [2.477, 4.132, 6.827], [10.492, 2.224, 8.002], [9.856, 4.547, 12.186], [5.694, 9.523, 11.062], [4.673, 0.861, 9.551], [3.245, 6.576, 14.295], [5.664, 2.043, 7.621], [4.088, 3.887, 6.68], [4.992, 8.235, 8.679], [3.325, 1.123, 10.363], [6.736, 4.058, 6.26], [1.352, 5.193, 10.648], [9.41, 3.754, 6.076], [3.944, 0.241, 22.448], [9.129, 1.91, 19.111], [2.531, 5.498, 22.933], [6.962, 5.144, 18.058], [5.948, 7.627, 18.779], [9.152, 1.999, 24.413], [9.154, 8.995, 24.414], [2.531, 5.371, 20.912], [1.416, 0.248, 22.648], [6.667, 3.75, 22.648], [1.094, 8.999, 24.46], [5.462, 7.102, 20.638], [10.448, 0.248, 24.04], [0.659, 2.282, 18.965], [5.002, 9.171, 20.55], [2.532, 8.998, 22.934], [7.524, 5.785, 20.727], [9.153, 5.5, 24.416], [7.612, 9.115, 20.711], [6.816, 3.812, 20.099], [6.868, 2.976, 15.813], [4.326, 7.872, 16.783], [5.279, 2.443, 20.227], [2.565, 10.15, 18.44], [1.663, 7.048, 20.216], [4.145, 9.017, 18.623], [9.195, 7.242, 22.456], [3.902, 8.996, 24.406], [9.196, 0.244, 22.457], [1.094, 1.999, 24.461], [0.724, 3.968, 17.881], [9.69, 5.398, 17.188], [2.636, 7.787, 15.722], [6.668, 0.25, 22.648], [3.943, 3.745, 22.45], [1.415, 3.748, 22.645], [5.196, 7.248, 24.035], [9.474, 2.876, 17.174], [7.784, 8.999, 22.941], [2.53, 1.999, 22.933], [5.15, 5.082, 20.278], [6.342, 1.998, 24.462], [4.368, 1.858, 16.33], [2.998, 3.876, 18.406], [7.729, 1.962, 20.781], [5.195, 0.247, 24.034], [10.448, 3.748, 24.039], [6.346, 6.893, 17.007], [2.557, 1.942, 20.791], [1.417, 7.247, 22.647], [6.669, 7.25, 22.65], [3.624, 3.661, 20.342], [5.196, 3.748, 24.034], [6.342, 5.498, 24.462], [8.575, 10.118, 11.422], [6.364, 1.252, 17.095], [1.514, 7.112, 17.149], [7.782, 1.999, 22.94], [3.901, 1.996, 24.404], [3.902, 5.499, 24.405], [1.095, 5.497, 24.46], [10.448, 7.247, 24.039], [1.697, 3.894, 16.112], [9.08, 5.941, 19.349], [3.945, 7.244, 22.449], [10.119, 0.195, 19.842], [7.137, 8.103, 15.706], [9.193, 3.746, 22.457], [7.783, 5.499, 22.942], [6.342, 9.0, 24.461], [6.294, 0.277, 20.344], [9.984, 9.224, 17.379], [10.484, 8.53, 12.123], [1.707, 3.595, 12.722], [8.3, 7.368, 18.013], [7.954, 3.995, 16.814], [5.544, 10.316, 15.673], [10.151, 7.633, 19.84], [4.958, 6.821, 10.049], [1.587, 0.397, 19.974], [3.559, 3.621, 16.526], [7.98, 0.596, 16.297], [2.593, 9.805, 15.482], [7.517, 9.844, 14.928], [4.745, 5.098, 15.829], [1.963, 9.043, 20.818], [10.059, 7.398, 16.691], [7.647, 5.579, 15.526], [6.939, 0.409, 13.387], [7.77, 0.305, 18.796], [0.609, 5.426, 19.302], [5.329, 0.183, 18.518], [8.976, 9.151, 19.141], [9.255, 9.481, 14.146], [3.954, 0.335, 14.841], [3.525, 7.291, 19.532], [7.138, 2.715, 18.298]]}, "run_times": ["melt and quench of 2 cells with the learned potential PET-MAD, 64 runs (169 atoms): 3,264 to 5,570 s each on 4 vCPUs (AMD EPYC, Intel Xeon).", "r²SCAN relaxation, 126 runs (169 atoms): 157 to 1,310 s each on 16 vCPUs (AMD EPYC, Intel Xeon).", "HSE06 single point, 3 runs (169 atoms): 434 to 859 s each on 16 vCPUs (AMD EPYC, Intel Xeon)."]}